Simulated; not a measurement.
{"formula": "Ca2NiTaO6", "space_group": "P2_1/m", "property": "relaxed structure and formation energy", "method": {"name": "r²SCAN+U (U = 2.4 eV on Ni)", "program": "dft", "known_error": "On oxides and halides with a U in our tests, it missed measured formation enthalpies by 0.03 eV per atom and volumes by 1% on average. Its competing phases and elements may have used any of our builds. Put on one zero, their energies agreed within 0.13 meV per atom in nine of ten, but about one magnetic run in fifty ended in another state."}, "notes": ["A learned potential took the relaxation's first steps, and DFT finished it. No distortion of lower symmetry was looked for, except any that an order of spins or orbitals brings, so the crystal may be unstable against one.", "The values with spin–orbit coupling rest on a further run, with no atom moved and the spins started along c. All the others leave it out.", "The hull is built from a list of measured and predicted phases of these elements, in the same method. Most of those were relaxed by a learned potential and then loosely by DFT, which in a few left the potential's cell as it was.", "The energies of the metals with a U, and of O₂, F₂ and Cl₂, each have a shift that is fitted to measured formation enthalpies.", "The states at the Fermi level are averaged over about 0.1 eV.", "A label such as Ca1 counts that element's sites, in the structure's order.", "The formation energy is relative to fcc Ca, Ni's fitted energy, bcc Ta and O₂'s fitted energy.", "Our list of phases has no other structure of this formula, so none was compared.", "The relaxed crystal is itself among the listed phases, one from the Materials Project.", "r²SCAN+U can choose the wrong magnetic order, or give one to a crystal that really has none."], "caution": "Some of these results are doubtful; see the notes after them.", "structure": {"cell": {"a": 5.389, "b": 7.674, "c": 5.543, "beta": 91.02}, "sites": [["Ca", "2e", 0.0096, 0.25, 0.4349], ["Ca", "2e", 0.4821, 0.25, 0.9599], ["Ni", "2a", 0, 0, 0], ["Ta", "2d", 0.5, 0, 0.5], ["O", "2e", 0.5886, 0.25, 0.5265], ["O", "2e", 0.9078, 0.25, 0.0253], ["O", "4f", 0.2115, 0.043, 0.7025], ["O", "4f", 0.2944, 0.046, 0.2104]], "relaxed_in": "r²SCAN+U (U = 2.4 eV on Ni)", "before_relaxation": {"source": "a calculated one from the Alexandria database", "space_group": "P2_1/m", "cell": {"a": 5.464, "b": 7.736, "c": 5.623, "beta": 90.46}, "sites": [["Ca", "2e", 0.0123, 0.25, 0.4352], ["Ca", "2e", 0.4819, 0.25, 0.9585], ["Ni", "2a", 0, 0, 0], ["Ta", "2d", 0.5, 0, 0.5], ["O", "2e", 0.5927, 0.25, 0.5291], ["O", "2e", 0.904, 0.25, 0.0308], ["O", "4f", 0.2115, 0.0453, 0.7025], ["O", "4f", 0.2983, 0.0488, 0.2131]]}}, "values": {"formation_energy_eV_per_atom": -2.778, "energy_above_hull_meV_per_atom": 45, "band_gap_eV": 0.0, "states_at_fermi_level_per_eV_per_atom": 0.17, "unenhanced_sommerfeld_coefficient_mJ_per_K2_per_mol_of_atoms": 0.41, "density_g_per_cm3": 6.02, "volume_Å3_per_atom": 11.46, "magnetic_order": "ferromagnetic", "kind_of_order_is_decided_in_this_method": false, "net_moment_μB_per_formula_unit": 1.0, "formation_energy_with_spin_orbit_eV_per_atom": -2.777, "band_gap_with_spin_orbit_eV": 0.0, "states_at_fermi_level_with_spin_orbit_per_eV_per_atom": 0.17, "dimensions_of_bonding": 3, "is_polar": false, "nearest_neighbours_Å": {"Ta–O": 1.96, "Ni–O": 1.98, "Ca–O": 2.32}, "neighbours": {"Ca1": "8 O at 2.33 to 2.65 Å [1 more O at 3.15 Å]", "Ca2": "8 O at 2.32 to 2.75 Å [2 more O at 3.12 to 3.18 Å]", "Ni": "6 O (2 at 1.98, 2 at 1.99 and 2 at 2.05 Å) [NiO₆ octahedron]", "Ta": "6 O (2 at 1.96, 2 at 1.97 and 2 at 1.98 Å) [TaO₆ octahedron]", "O1": "2 Ta at 1.98 Å (151° apart) and 2 Ca at 2.33 and 2.48 Å", "O2": "2 Ni at 1.99 Å (150° apart) and 2 Ca at 2.32 and 2.33 Å", "O3 and O4": "1 Ta at 1.96 to 1.97 Å, 1 Ni at 1.98 to 2.05 Å (Ta–O–Ni 152 to 153°) and 3 Ca at 2.34 to 2.75 Å"}, "shortest_distances_of_other_pairs_Å": {"Ca–Ni": 3.08, "Ca–Ta": 3.19, "Ca–Ca": 3.7, "Ni–Ta": 3.83, "Ni–Ni": 3.84, "Ta–Ta": 3.84}, "lowest_mixture_of_other_formulas": [{"formula": "Ca4Ta2O9", "space_group": "P2_1/c", "share_of_atoms": 0.75, "formation_energy_eV_per_atom": -3.431, "structure_is_from": "the Materials Project"}, {"formula": "Ni7O8", "space_group": "Fm-3m", "share_of_atoms": 0.214, "formation_energy_eV_per_atom": -1.166, "structure_is_from": "our own calculations"}, {"formula": "O2", "share_of_atoms": 0.036}], "energy_above_that_mixture_meV_per_atom": 45}, "notes_on_the_results": {"notes": ["Through its 8 O, Ca1 shares faces with 2 Ni, edges with 4 Ca and 4 Ta, and corners with 6 Ca and 2 Ni. Through its 8 O, Ca2 shares faces with 2 Ta, edges with 4 Ca and 4 Ni, and corners with 6 Ca and 2 Ta. Through its 6 O, Ni shares faces with 2 Ca, edges with 4 Ca, and corners with 2 Ca, 2 Ni (Ni–O–Ni 150°) and 4 Ta. Through its 6 O, Ta shares faces with 2 Ca, edges with 4 Ca, and corners with 2 Ca, 4 Ni and 2 Ta (Ta–O–Ta 151°).", "The magnetic order is undecided, since the lowest states are too close to rank with confidence.", "Occupations of the d shells' natural orbitals, out of 1 for each spin, with U = 2.4 eV on Ni: Ni, majority 1.00 × 2, 0.99, 0.94, 0.79 and minority 1.00 × 3, 0.24, 0.19.", "The electrons with a U may settle in several states, and this is the lowest that a search found in this cell.", "It has no gap, as the valence and conduction bands overlap, by at least 0.47 eV.", "With spin–orbit coupling it has no gap, as the valence and conduction bands, of both spins together, overlap by at least 0.47 eV. Without it there is none, as they overlap by at least 0.47 eV. The two overlaps come from different k-points, so a change in them needn't all be the coupling's.", "The crystal comes out as a metal with its U, which suits insulators: a U favours moments, and an order of charges or orbitals that would open a gap can be missed."]}, "run_times": {"relaxation_and_ground_state": ["The learned potential PET-OMat, first guess at the structure, which DFT may not use (20 atoms): 8 s on 4 vCPUs (AMD EPYC).", "r²SCAN+U single point, 5 runs (20 atoms): from 16 s (108 k-points, light settings) to 24 s (36 k-points, spin-polarised) on 4 vCPUs (AMD EPYC), summing to 92 s.", "r²SCAN+U single point, 21 runs (spin-polarised): from 15 s (20 atoms, 108 k-points, light settings) to 2.1 min (40 atoms, 96 k-points) on 16 vCPUs (AMD EPYC), summing to 16 min.", "r²SCAN+U search for the lowest filling of the orbitals, 2 runs (20 atoms, 12 k-points, spin-polarised, light settings): 22 to 26 s each on 4 vCPUs (AMD EPYC).", "r²SCAN+U relaxation, 2 runs (spin-polarised): 50 s (20 atoms, 168 k-points, 6 steps) and 2.1 min (40 atoms, 45 k-points, 7 steps) on 16 vCPUs (AMD EPYC).", "r²SCAN+U single point with band energies, 3 runs (20 atoms, 400 k-points, spin-polarised): from 35 s (bands at 5 k-points) to 54 s (bands at 260 k-points) on 16 vCPUs (AMD EPYC), summing to 2.1 min.", "r²SCAN+U single point with density of states (20 atoms, 90 k-points, 720-point k-mesh for the density of states, spin-polarised): 85 s on 16 vCPUs (AMD EPYC).", "r²SCAN+U+SOC single point with density of states (20 atoms, 90 k-points, 720-point k-mesh for the density of states): 11 min on 16 vCPUs (AMD EPYC).", "r²SCAN+U+SOC single point with band energies (20 atoms, 90 k-points, bands at 17 k-points): 3.7 min on 16 vCPUs (AMD EPYC).", "Together these used 9.9 vCPU-hours."]}}